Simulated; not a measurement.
{"formula": "Na2BiNpO6", "space_group": "P2_1/c", "property": "Bader charges", "method": {"name": "r²SCAN, with Bader's analysis of the density", "program": "our DFT code", "known_error": "In our tests on over 100 crystals, our DFT code's and VASP's mean charges of an element differed by 0.01 e in the median, and by about 0.3 e at most, in perchlorates, where our DFT code's match a calculation with all the electrons."}, "notes": ["A Bader charge is not an oxidation state: in a salt it's usually smaller, and in an alloy it also counts how the atoms share the space.", "Our own script averages the atoms' charges, and gives any maximum of the density on a bond between two like atoms of a non-metal or metalloid to those atoms.", "The values leave out spin–orbit coupling.", "The remaining notes are on the crystal's structure and ground state.", "Where empty 5f levels set the gap, that in r²SCAN can be far narrower than a hybrid functional's, and we haven't tested it against measurement.", "With spin–orbit coupling a gap in r²SCAN is usually too narrow, so it needn't be nearer the real one than the gap without."], "values": {"mean_charges_e": {"Na": 0.89, "Bi": 2.05, "Np": 2.91, "O": -1.12}, "mean_basin_volumes_Å3": {"Na": 8.6, "Bi": 17.5, "Np": 13.3, "O": 15.5}}, "structure": {"cell": {"a": 5.747, "b": 5.928, "c": 10.061, "beta": 124.75}, "sites": [["Na", "4e", 0.2384, 0.0449, 0.7472], ["Bi", "2a", 0, 0, 0], ["Np", "2d", 0.5, 0, 0.5], ["O", "4e", 0.1583, 0.1775, 0.4471], ["O", "4e", 0.2666, 0.7154, 0.4372], ["O", "4e", 0.379, 0.0481, 0.2693]], "relaxed_in": "r²SCAN", "starting_structure": "a calculated one from the Alexandria database"}, "ground_state": {"method": "r²SCAN", "program": "our DFT code", "energy_above_hull_meV_per_atom": 59, "magnetic_order": "none"}, "run_times": {"this_property": ["Our DFT code, r²SCAN single point with Bader charges (20 atoms, 150 k-points): 16 s on 16 vCPUs (Intel Xeon)."]}}